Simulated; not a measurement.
{"formula": "BaPd2AuP", "space_group": "P4/nmm", "property": "plasma frequency and Fermi velocity", "method": {"name": "r²SCAN", "program": "The DFT code and BoltzTraP2 26.3.1", "known_error": "In our tests on 28 metals, its plasma frequencies missed the measured ones by 13% in the median and were mostly too high, most of all in the magnets Fe and FeSn, at 1.7 and 2.6 times the measured."}, "notes": ["BoltzTraP2 interpolated the bands from 252 irreducible k-points. The sums over the Fermi surface are at 300 K, without spin–orbit coupling. The plasma frequency is Drude's, unscreened. All electrons are taken to have one mean free path λ, which isn't calculated. Correlations that make electrons heavier are left out."], "structure": {"origin_choice": 2, "cell": {"a": 6.217, "c": 5.346}, "sites": [["Ba", "2a", 0.75, 0.25, 0], ["Pd", "4e", 0, 0, 0.5], ["Au", "2c", 0.25, 0.25, 0.1578], ["P", "2c", 0.25, 0.25, 0.6966]], "relaxed_in": "r²SCAN", "starting_structure": "a calculated one, made by putting other elements into a structure from the Materials Project or the Crystallography Open Database and relaxing it with the learned potential PET-OMat"}, "values": {"plasma_frequency_eV": 2.58, "rms_fermi_velocity_1e5_m_per_s": 2.88, "resistivity_times_mean_free_path_1e-16_ohm_m2": 26.9, "lowest_plasma_frequency_eV": 1.91, "highest_plasma_frequency_eV": 3.55, "resistivity_times_mean_free_path_along_best_axis_1e-16_ohm_m2": 17.4, "resistivity_times_mean_free_path_along_worst_axis_1e-16_ohm_m2": 37.1}, "ground_state": {"method": "r²SCAN", "program": "dft", "energy_above_hull_meV_per_atom": 25, "magnetic_order": "none"}, "notes_on_the_results": {"notes": ["The plasma frequency is 1.91 eV in the ab plane and 3.55 along c, with a root mean square of 2.58. On their own k-mesh, these sums have 0.63 states per eV and atom at the Fermi level.", "The resistivity times λ is 37.1 × 10⁻¹⁶ Ω m² in the ab plane and 17.4 along c, with a harmonic mean of 26.9."]}, "run_times": {"this_property": ["r²SCAN single point with band energies (10 atoms, 250 k-points, bands at 48 k-points): 21 s on 4 vCPUs (AMD EPYC).", "r²SCAN single point with band energies, 4 runs (10 atoms, 250 k-points): from 13 s (bands at 105 k-points) to 17 s (bands at 320 k-points) on 16 vCPUs (AMD EPYC), summing to 59 s.", "BoltzTraP2, band interpolation and Boltzmann transport, 3 runs (10 atoms, 4 bands): from 3 s (48 irreducible k-points) to 4 s (105 irreducible k-points) on 4 vCPUs (AMD EPYC), summing to 10 s.", "Together these used 18 vCPU-minutes."]}}